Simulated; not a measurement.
{"formula": "La3MoO7", "space_group": "Cmcm", "property": "surface energy and band edges", "of": {"face": "(0 0 1)", "termination": "half a plane of O, with half a plane of LaMo at 0.21 Å, half a plane of O at 0.42 Å and La2O3 at 2.17 Å beneath it as cut"}, "method": {"name": "r²SCAN+U (U = 2.7 eV on Mo) on a slab", "program": "dft"}, "notes": ["The cut isn't flat, but goes round some atoms.", "The cut breaks 14.1 La–O (2.41 to 2.52 Å) and 2.4 Mo–O (2.06 Å) bonds per nm², for the two new faces together.", "In the slab, the orbitals that have a U started from the crystal's own filling. The free atoms were slightly shaken. The outer ions' other fillings weren't searched, and one may lie lower.", "The slab is bare and stoichiometric. A learned potential (PET-OMat) chose its cut and starting positions, from which r²SCAN+U relaxed it, with its middle held.", "The remaining notes are on the crystal's structure and ground state.", "The gap in r²SCAN+U may be too narrow, but a U on Mo or W can also open a gap in a crystal that is really a metal.", "r²SCAN+U can choose the wrong magnetic order, or give one to a crystal that really has none.", "A U can give moments to a compound with one d electron that really has none, as it does the metal SrVO₃, and VO₂, whose ions really pair."], "caution": "Some of these results are doubtful; see the notes after them.", "values": {"surface_energy_J_per_m2": null, "ionisation_energy_eV": null, "electron_affinity_eV": null}, "structure": {"cell": {"a": 7.719, "b": 10.992, "c": 7.814}, "sites": [["La", "4a", 0, 0, 0], ["La", "8g", 0.2332, 0.2674, 0.25], ["Mo", "4b", 0, 0.5, 0], ["O", "4c", 0, 0.133, 0.25], ["O", "4c", 0, 0.4411, 0.25], ["O", "4c", 0, 0.871, 0.25], ["O", "16h", 0.189, 0.3812, 0.527]], "relaxed_in": "r²SCAN+U (U = 2.7 eV on Mo)", "starting_structure": "a calculated one from the Alexandria database", "slab": {"atoms": 88, "thickness_A": 15.6, "surface_cell": {"a": 7.72, "b": 10.99, "gamma": 90.0}}}, "ground_state": {"method": "r²SCAN+U", "program": "dft", "energy_above_hull_meV_per_atom": 19, "magnetic_order": "antiferromagnetic"}, "notes_on_the_results": {"notes": ["The slab, or the cell that it's set against, may not have kept the crystal's state of spins and orbitals. So its figures are unreliable, and none is given as a value.", "The remaining notes are on the crystal's structure and ground state.", "The crystal lies 19 meV per atom above another structure of this formula, one from the Materials Project in space group P2_12_12_1."], "on_the_method": {"known_error": "None applies, since it gives no value."}}, "run_times": {"this_property": ["The learned potential PET-OMat, first guess at the structure, which DFT may not use (44 atoms): 10 s on 4 vCPUs (Intel Xeon).", "The learned potential PET-OMat, screening and relaxations of candidate slabs, 4 runs: from 2.5 min (at most 96 atoms, 1 face) to 15 min (at most 200 atoms, 8 faces) on 16 vCPUs, summing to 30 min.", "r²SCAN+U relaxation in a fixed cell, 7 runs (spin-polarised): from 99 s (44 atoms, 24 k-points, 11 steps) to 60 min (132 atoms, 6 k-points, cell with vacuum, 18 steps) on 16 vCPUs, summing to 92 min.", "r²SCAN+U single point, 10 runs (spin-polarised): from 10 s (44 atoms, 24 k-points) to 6.3 min (132 atoms, 6 k-points, cell with vacuum) on 16 vCPUs, summing to 21 min.", "r²SCAN+U single point with band energies, 2 runs (spin-polarised): 20 s (44 atoms, 18 k-points, bands at 1 k-point) and 9.4 min (132 atoms, 12 k-points, bands at 17 k-points, cell with vacuum) on 16 vCPUs.", "HSE06 single point with band energies, 2 runs (44 atoms, 18 k-points, bands at 2 k-points, spin-polarised): 87 to 94 s each on 32 vCPUs.", "PBEsol+U single point, 2 runs (44 atoms, 4 k-points, spin-polarised): 20 to 21 s each on 4 vCPUs (AMD EPYC).", "PBEsol+U search for the lowest filling of the orbitals (44 atoms, 4 k-points, spin-polarised, light settings): 5.5 min on 4 vCPUs (AMD EPYC).", "HSE06 single point (88 atoms, 6 k-points, spin-polarised, cell with vacuum): 6.1 h on 32 vCPUs (Intel Xeon).", "Together these used 239 vCPU-hours.", "These runs were for 3 cuts of its faces together."]}}